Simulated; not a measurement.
{"formula": "V3Mn2", "space_group": "P4/mmm", "property": "magnetocrystalline anisotropy and orbital moments", "method": {"name": "r²SCAN with spin–orbit coupling, in the projected form, by second variation, summed by tetrahedra", "program": "dft", "known_error": "On 20 ferromagnetic metals in our tests, given their measured structures and orders, it had the measured easy direction for 16 and the anisotropy constant within a factor of two for 10, but another order can reverse its sign. r²SCAN has no unique form for spins that can tilt. On 60 random magnets with small cells, in the DFT code but with smearing, older PAW data and coarser k-meshes, the spin–orbit part in its multicollinear form, which we trust less, differed from the projected form's by a median of 21%, and had the other sign for 6. In the projected form, second variation came within 10% of self-consistent runs for 56 of the 58 of those that had both."}, "notes": ["The anisotropy is for 0 K, and includes the dipolar energy. We haven't tested the orbital moments against measurements.", "The remaining notes are on the crystal's structure and ground state.", "r²SCAN can give a metal moments that are too large, or that the real one lacks, and can choose the wrong order.", "r²SCAN's large moments on V made several metals' volumes over 5% too large in our tests."], "caution": "The crystal's structure or ground state is in some doubt; see the notes after the results.", "values": {"anisotropy_constant_MJ_per_m3": -0.094, "anisotropy_energy_meV_per_magnetic_atom": -0.0084, "easy_plane_at_right_angles_to": "c", "direction_is_clear_of_the_k_point_error": true, "orbital_moments_μB": {"spins along c": {"V1": -0.024, "V3": -0.024, "V4": -0.022, "Mn1": 0.011, "Mn2": 0.01}, "spins along a": {"V1": -0.024, "V3": -0.024, "V4": -0.021, "Mn1": 0.01, "Mn2": 0.01}}}, "structure": {"cell": {"a": 2.956, "c": 14.862}, "sites": [["V", "1a", 0, 0, 0], ["V", "1d", 0.5, 0.5, 0.5], ["V", "2g", 0, 0, 0.1997], ["V", "2g", 0, 0, 0.3979], ["Mn", "2h", 0.5, 0.5, 0.0995], ["Mn", "2h", 0.5, 0.5, 0.2978]], "relaxed_in": "r²SCAN", "starting_structure": "a calculated one from the Alexandria database"}, "ground_state": {"method": "r²SCAN", "program": "dft", "energy_above_hull_meV_per_atom": 8, "magnetic_order": "ferrimagnetic"}, "notes_on_the_results": {"notes": ["In the calculated order, spins are opposed in all of the Mn2–V3 pairs at 2.55 Å and in all of the Mn1–V1 pairs at 2.56 Å. An element's sites are numbered as they come in the structure. The real crystal's pattern can be another.", "Spin–orbit coupling is added to the collinear state by second variation. In r²SCAN the spin moments within atomic spheres are V1 −1.89, V2 0.24, V3 −1.85, V4 −1.22, Mn1 2.52, Mn2 2.36 μB. The magnetic atoms are taken to be those of V1, V3, V4, Mn1 and Mn2.", "The spins lie in the plane at right angles to c. Along c they cost 0.0084 meV per magnetic atom more, so K = −0.094 MJ/m³, to within about 0.003 from the k-points and how they are summed.", "In meV per magnetic atom, the energy along a less that along c is made of −0.0054 from spin–orbit coupling in second variation with smearing, +0.0003 from removing the smearing and −0.0033 from the dipolar fields between the atoms (without a sample's shape). Half the change in each element's spin–orbit energy is V −0.0009, Mn −0.0046. That splits what two elements cause together equally between them, and would add up to the first part if second order were exact.", "Orbital moments are means over a site's atoms, projected on orthogonalised (Löwdin) atomic orbitals, in second variation, and positive where parallel to the atom's spin.", "The dipolar part is summed over the spin density of the run without spin–orbit coupling. It leaves out each atom's field on itself, taking an atom to be all the points that lie nearest to it. With touching spheres as the atoms, it would be −0.0031 meV per magnetic atom, in place of −0.0033.", "In its projected form, r²SCAN sees the spin density only along the direction that is being tested, so a tilt of the spins away from that direction has no exchange field.", "The finest k-mesh has 4,056 points. The directions' energies are summed on it by tetrahedra, which have no smearing but converge more slowly with the k-mesh. The density, the spin and orbital moments and the elements' shares have a Gaussian smearing of 0.1 eV. The PAW data and the cutoff, of 528 eV, are the defaults of the DFT code.", "The remaining notes are on the crystal's structure and ground state.", "Learned potentials relaxed some other structures of this formula and put them higher, and DFT didn't calculate them, so one may still be lower."]}, "run_times": {"this_property": ["r²SCAN single point (10 atoms, 507 k-points, spin-polarised): 56 s on 4 vCPUs (Intel Xeon).", "NumPy and SciPy, dipolar sum over the spin density: 10 s on 4 vCPUs (Intel Xeon).", "r²SCAN single point with force-theorem magnetic anisotropy, continued from the converged state (10 atoms, 507 k-points, 4,056-point k-mesh for the non-self-consistent bands, spin-polarised): 10 min on 4 vCPUs (Intel Xeon).", "Together these used 45 vCPU-minutes."]}}